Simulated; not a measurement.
{"material": "TiN(001) on GaN(10−10) (wurtzite structure)", "family": "metal films on covalent crystals", "design": {"metal": "TiN(001)", "substrate": "GaN(10-10)"}, "interface": "TiN(001) on GaN(10−10) (wurtzite structure)", "metal_structure": "rock salt", "model": "A clean film on a clean face, at 0 K. It is strained to a common cell with at least six of its atoms to a layer, and never to a smaller one or a multiple of that, even where the two lattices match, so it usually meets the face at many different sites. The work of adhesion is the work to part them, or twice the metal's surface energy if that is less. The contact angle follows from it by the Young–Dupré equation.", "method": "r²SCAN+rVV10 with PAW at 450 eV, in the DFT code. The learned potential PET-MAD searched for the face's reconstruction and the film's placing, and DFT relaxed the lowest that it found, with the ceramic's lower half held and the film's outer layers rigid. There is no dipole correction. Each material's crystal and surface energy, and an insulator's band edges, were calculated once beforehand, and aren't among this design's timed runs.", "check_against_measurements": {"summary": "This method failed its check. The work of adhesion was compared with published wetting, mostly read at second hand. Nearly all is of liquid drops, whose works were divided by 0.78, the median ratio of the liquids' measured tensions to the calculated surface energies. On 27 pairs, changes were 0.65 J/m² off, where 0.45 was allowed and predicting none gives 0.61, and the values were 0.7 J/m² too high on average, perhaps because the measured faces were oxidised. Changes of metal on one crystal were 0.44 off, against 0.70, and changes of crystal 0.92, against 0.36. The angle was not scored, and the height and the barrier are unchecked. Only six of the listed crystals were compared, and no film of Sb, Bi or a compound.", "properties": {}}, "warnings": ["A barrier below about 1 eV may be no barrier at all, since r²SCAN's Fermi level stops near its own conduction edge, which lies up to 0.8 eV below HSE06's.", "The film is perfectly ordered, and none of its elements is let gather at a face. Its contact angle is only formal."], "work_of_adhesion_J_per_m2": 1.34, "work_to_part_J_per_m2": 1.34, "work_to_part_before_sides_relax_J_per_m2": 2.49, "work_to_part_by_PET_MAD_J_per_m2": 0.79, "given_back_as_sides_relax_J_per_m2": {"film": 0.69, "ceramic": 0.46}, "contact_angle_degrees": 104, "metal_surface_energy_J_per_m2": 1.78, "ceramic_surface_energy_mean_of_both_faces_J_per_m2": 2.07, "first_layer_above_highest_ceramic_atom_angstrom": 2.25, "first_layer_to_nearest_ceramic_atom": {"N–Ga": {"least_angstrom": 2.15, "mean_angstrom": 2.89, "film_atoms": 11, "film_atoms_near_the_least": 2, "near_means_within_angstrom": 0.35}, "N–N": {"least_angstrom": 2.65, "mean_angstrom": 2.91, "film_atoms": 11, "film_atoms_near_the_least": 8, "near_means_within_angstrom": 0.35}, "Ti–Ga": {"least_angstrom": 2.54, "mean_angstrom": 2.9, "film_atoms": 11, "film_atoms_near_the_least": 6, "near_means_within_angstrom": 0.35}, "Ti–N": {"least_angstrom": 2.11, "mean_angstrom": 2.72, "film_atoms": 11, "film_atoms_near_the_least": 6, "near_means_within_angstrom": 0.35}}, "in_the_top_angstrom_of_a_cell_of_the_bare_face": "2 N and 2 Ga", "area_angstrom2": 98.6, "film_principal_strains": [0.0188, -0.0145], "angle_as_laid_between_film_shortest_in_plane_bond_and_face_shortest_repeat_degrees": 26.6, "k_mesh": [3, 3, 1], "electron_barrier_with_HSE06_edges_eV": 0.86, "ceramic_HSE06_gap_on_its_mesh_eV": 3.25, "barrier_range_over_the_middle_atoms_eV": 0.45, "barrier_definition": "The bulk's HSE06 conduction edge, lined up on the electrostatic potential at the slab's middle atoms, less the slab's r²SCAN+rVV10 Fermi level. The range is the span of those atoms' line-ups. That span is between single sites of a thin, relaxed slab, and isn't the mean's error. In 173 test designs the innermost atoms alone moved the mean by at most about 0.25 eV.", "bulk_HSE06_and_r2SCAN_edges_seconds_on_16_CPUs": 12, "structure_relaxed_by_PET_MAD": {"cell_angstrom": [[-9.529, 0.0, 0.0], [-3.176, -10.345, 0.0], [0.0, 0.0, 26.075]], "elements": ["Ga", "Ga", "Ga", "Ga", "Ga", "Ga", "N", "N", "N", "N", "N", "N", "Ga", "Ga", "Ga", "Ga", "Ga", "Ga", "N", "N", "N", "N", "N", "N", "Ga", "Ga", "Ga", "Ga", "Ga", "Ga", "N", "N", "N", "N", "N", "N", "Ga", "Ga", "Ga", "Ga", "Ga", "Ga", "N", "N", "N", "N", "N", "N", "Ga", "Ga", "Ga", "Ga", "Ga", "Ga", "N", "N", "N", "N", "N", "N", "Ga", "Ga", "Ga", "Ga", "Ga", "Ga", "N", "N", "N", "N", "N", "N", "Ti", "Ti", "Ti", "Ti", "Ti", "Ti", "Ti", "Ti", "Ti", "Ti", "Ti", "N", "N", "N", "N", "N", "N", "N", "N", "N", "N", "N", "Ti", "Ti", "Ti", "Ti", "Ti", "Ti", "Ti", "Ti", "Ti", "Ti", "Ti", "N", "N", "N", "N", "N", "N", "N", "N", "N", "N", "N", "Ti", "Ti", "Ti", "Ti", "Ti", "Ti", "Ti", "Ti", "Ti", "Ti", "Ti", "N", "N", "N", "N", "N", "N", "N", "N", "N", "N", "N", "Ti", "Ti", "Ti", "Ti", "Ti", "Ti", "Ti", "Ti", "Ti", "Ti", "Ti", "N", "N", "N", "N", "N", "N", "N", "N", "N", "N", "N"], "positions_angstrom": [[-9.53, -5.014, 5.717], [-6.354, -5.014, 5.717], [-9.53, -10.187, 5.717], [-3.177, -5.014, 5.717], [-6.354, -10.187, 5.717], [-3.177, -10.187, 5.717], [-9.53, -3.22, 5.5], [-6.354, -3.22, 5.5], [-9.53, -8.393, 5.5], [-3.178, -3.22, 5.5], [-6.354, -8.393, 5.5], [-3.178, -8.393, 5.5], [-7.942, -2.602, 6.298], [-4.766, -2.602, 6.298], [-7.942, -7.775, 6.298], [-1.59, -2.602, 6.298], [-4.766, -7.775, 6.298], [-11.118, -7.775, 6.298], [-7.942, -0.661, 6.34], [-4.765, -0.661, 6.34], [-7.942, -5.833, 6.34], [-1.589, -0.661, 6.34], [-4.765, -5.833, 6.34], [-11.118, -5.833, 6.34], [-7.941, -5.164, 8.232], [-4.764, -5.164, 8.232], [-7.941, -10.337, 8.232], [-1.588, -5.164, 8.232], [-4.764, -10.337, 8.232], [-11.117, -10.337, 8.232], [-7.941, -3.215, 8.232], [-4.764, -3.215, 8.232], [-7.941, -8.388, 8.232], [-1.588, -3.215, 8.232], [-4.764, -8.388, 8.232], [-11.117, -8.388, 8.232], [-9.532, -2.557, 9.037], [-6.347, -2.565, 9.054], [-9.538, -7.767, 9.11], [-3.181, -2.58, 9.064], [-6.347, -7.751, 9.092], [-3.172, -7.76, 9.132], [-9.546, -0.621, 9.134], [-6.365, -0.613, 9.164], [-9.516, -5.818, 9.128], [-3.202, -0.63, 9.143], [-6.333, -5.814, 9.13], [-3.152, -5.804, 9.144], [-9.454, -5.134, 10.955], [-6.172, -5.222, 11.008], [-6.476, -0.01, 11.068], [-3.062, -5.194, 11.026], [-3.337, 0.03, 10.992], [-9.602, -0.028, 11.022], [-9.571, -3.213, 10.897], [-6.304, -3.283, 10.906], [-9.556, -8.385, 11.126], [-3.177, -3.238, 10.971], [-6.406, -8.371, 11.026], [-3.138, -8.434, 11.049], [-7.925, -2.609, 11.574], [-4.777, -2.502, 11.663], [-7.963, -7.515, 11.717], [-1.604, -2.411, 11.624], [-4.758, -7.806, 11.853], [-11.147, -7.624, 11.918], [-8.066, -0.787, 11.877], [-4.909, -0.666, 11.956], [-7.813, -5.628, 11.892], [-1.759, -0.538, 11.894], [-4.578, -5.917, 11.894], [-10.953, -5.735, 11.946], [-14.396, -13.127, 14.427], [-11.434, -12.064, 14.245], [-8.509, -11.177, 14.128], [-15.152, -10.348, 14.146], [-16.546, -16.757, 14.209], [-13.643, -15.902, 14.074], [-10.745, -15.082, 14.141], [-17.318, -14.039, 14.384], [-12.342, -9.366, 14.357], [-12.638, -18.773, 14.403], [-19.343, -17.819, 14.415], [-13.314, -11.222, 14.32], [-10.434, -10.239, 14.303], [-7.579, -9.32, 14.218], [-17.44, -18.72, 13.978], [-15.47, -14.96, 14.25], [-12.566, -14.067, 14.144], [-9.619, -13.081, 14.102], [-16.218, -12.174, 14.228], [-14.562, -17.857, 14.064], [-11.712, -16.916, 14.273], [-18.386, -15.911, 14.323], [-16.274, -12.135, 16.359], [-13.37, -11.221, 16.373], [-10.47, -10.303, 16.375], [-7.587, -9.37, 16.361], [-18.331, -15.917, 16.376], [-15.418, -15.015, 16.365], [-12.511, -14.061, 16.322], [-9.656, -13.095, 16.313], [-17.428, -18.742, 16.327], [-14.57, -17.78, 16.339], [-11.694, -16.84, 16.37], [-14.395, -13.11, 16.376], [-11.499, -12.164, 16.322], [-8.604, -11.226, 16.308], [-15.237, -10.279, 16.292], [-16.442, -16.865, 16.302], [-13.555, -15.927, 16.291], [-10.665, -14.983, 16.295], [-17.298, -14.033, 16.355], [-12.368, -9.331, 16.336], [-12.669, -18.745, 16.364], [-19.318, -17.811, 16.369], [-14.4, -13.102, 18.463], [-11.512, -12.161, 18.463], [-8.624, -11.221, 18.463], [-15.266, -10.28, 18.463], [-16.421, -16.864, 18.463], [-13.533, -15.923, 18.463], [-10.646, -14.982, 18.463], [-17.287, -14.042, 18.463], [-12.378, -9.34, 18.463], [-12.667, -18.744, 18.463], [-19.308, -17.804, 18.463], [-13.389, -11.221, 18.463], [-10.501, -10.28, 18.463], [-7.614, -9.34, 18.463], [-17.431, -18.744, 18.463], [-15.41, -14.983, 18.463], [-12.523, -14.042, 18.463], [-9.635, -13.102, 18.463], [-16.276, -12.161, 18.463], [-14.544, -17.804, 18.463], [-11.656, -16.864, 18.463], [-18.298, -15.923, 18.463], [-16.276, -12.161, 20.575], [-13.389, -11.221, 20.575], [-10.501, -10.28, 20.575], [-7.614, -9.34, 20.575], [-18.298, -15.923, 20.575], [-15.41, -14.983, 20.575], [-12.523, -14.042, 20.575], [-9.635, -13.102, 20.575], [-17.431, -18.744, 20.575], [-14.544, -17.804, 20.575], [-11.656, -16.864, 20.575], [-14.4, -13.102, 20.575], [-11.512, -12.161, 20.575], [-8.624, -11.221, 20.575], [-15.266, -10.28, 20.575], [-16.421, -16.864, 20.575], [-13.533, -15.923, 20.575], [-10.646, -14.982, 20.575], [-17.287, -14.042, 20.575], [-12.378, -9.34, 20.575], [-12.667, -18.744, 20.575], [-19.308, -17.804, 20.575]]}, "structure_relaxed_by_DFT": {"cell_angstrom": [[-9.529, 0.0, 0.0], [-3.176, -10.345, 0.0], [0.0, 0.0, 26.075]], "elements": ["Ga", "Ga", "Ga", "Ga", "Ga", "Ga", "N", "N", "N", "N", "N", "N", "Ga", "Ga", "Ga", "Ga", "Ga", "Ga", "N", "N", "N", "N", "N", "N", "Ga", "Ga", "Ga", "Ga", "Ga", "Ga", "N", "N", "N", "N", "N", "N", "Ga", "Ga", "Ga", "Ga", "Ga", "Ga", "N", "N", "N", "N", "N", "N", "Ga", "Ga", "Ga", "Ga", "Ga", "Ga", "N", "N", "N", "N", "N", "N", "Ga", "Ga", "Ga", "Ga", "Ga", "Ga", "N", "N", "N", "N", "N", "N", "Ti", "Ti", "Ti", "Ti", "Ti", "Ti", "Ti", "Ti", "Ti", "Ti", "Ti", "N", "N", "N", "N", "N", "N", "N", "N", "N", "N", "N", "Ti", "Ti", "Ti", "Ti", "Ti", "Ti", "Ti", "Ti", "Ti", "Ti", "Ti", "N", "N", "N", "N", "N", "N", "N", "N", "N", "N", "N", "Ti", "Ti", "Ti", "Ti", "Ti", "Ti", "Ti", "Ti", "Ti", "Ti", "Ti", "N", "N", "N", "N", "N", "N", "N", "N", "N", "N", "N", "Ti", "Ti", "Ti", "Ti", "Ti", "Ti", "Ti", "Ti", "Ti", "Ti", "Ti", "N", "N", "N", "N", "N", "N", "N", "N", "N", "N", "N"], "positions_angstrom": [[-9.53, -5.014, 5.717], [-6.354, -5.014, 5.717], [-9.53, -10.187, 5.717], [-3.177, -5.014, 5.717], [-6.354, -10.187, 5.717], [-3.177, -10.187, 5.717], [-9.53, -3.22, 5.5], [-6.354, -3.22, 5.5], [-9.53, -8.393, 5.5], [-3.178, -3.22, 5.5], [-6.354, -8.393, 5.5], [-3.178, -8.393, 5.5], [-7.942, -2.602, 6.298], [-4.766, -2.602, 6.298], [-7.942, -7.775, 6.298], [-1.59, -2.602, 6.298], [-4.766, -7.775, 6.298], [-11.118, -7.775, 6.298], [-7.942, -0.661, 6.34], [-4.765, -0.661, 6.34], [-7.942, -5.833, 6.34], [-1.589, -0.661, 6.34], [-4.765, -5.833, 6.34], [-11.118, -5.833, 6.34], [-7.941, -5.164, 8.232], [-4.764, -5.164, 8.232], [-7.941, -10.337, 8.232], [-1.588, -5.164, 8.232], [-4.764, -10.337, 8.232], [-11.117, -10.337, 8.232], [-7.941, -3.215, 8.232], [-4.764, -3.215, 8.232], [-7.941, -8.388, 8.232], [-1.588, -3.215, 8.232], [-4.764, -8.388, 8.232], [-11.117, -8.388, 8.232], [-9.537, -2.566, 9.066], [-6.343, -2.576, 9.083], [-9.531, -7.778, 9.138], [-3.177, -2.586, 9.1], [-6.356, -7.751, 9.105], [-3.172, -7.769, 9.135], [-9.546, -0.624, 9.117], [-6.366, -0.62, 9.14], [-9.513, -5.827, 9.114], [-3.198, -0.632, 9.113], [-6.335, -5.814, 9.116], [-3.153, -5.815, 9.127], [-9.437, -5.118, 10.952], [-6.169, -5.21, 11.007], [-6.494, -0.028, 11.058], [-3.053, -5.155, 11.019], [-3.346, 0.03, 10.968], [-9.624, -0.068, 11.029], [-9.576, -3.208, 10.871], [-6.289, -3.275, 10.891], [-9.555, -8.397, 11.065], [-3.161, -3.218, 10.93], [-6.419, -8.361, 10.975], [-3.14, -8.457, 11.024], [-7.928, -2.682, 11.634], [-4.753, -2.58, 11.796], [-7.962, -7.584, 11.889], [-1.599, -2.481, 11.836], [-4.769, -7.822, 11.81], [-11.14, -7.642, 11.866], [-8.074, -0.808, 11.872], [-4.912, -0.673, 11.907], [-7.805, -5.608, 11.912], [-1.786, -0.5, 11.894], [-4.563, -5.925, 11.874], [-10.95, -5.754, 11.907], [-14.4, -13.195, 14.343], [-11.397, -12.079, 14.13], [-8.457, -11.222, 13.978], [-15.123, -10.396, 13.981], [-16.516, -16.791, 14.158], [-13.656, -15.944, 14.001], [-10.796, -15.112, 13.954], [-17.331, -14.093, 14.26], [-12.366, -9.376, 14.277], [-12.606, -18.805, 14.281], [-19.325, -17.859, 14.283], [-13.307, -11.25, 14.29], [-10.403, -10.262, 14.259], [-7.546, -9.404, 14.232], [-17.434, -18.755, 13.915], [-15.462, -14.997, 14.217], [-12.567, -14.125, 14.157], [-9.63, -13.095, 14.143], [-16.194, -12.187, 14.214], [-14.555, -17.894, 14.001], [-11.733, -16.891, 14.271], [-18.398, -15.944, 14.282], [-16.275, -12.17, 16.294], [-13.367, -11.247, 16.31], [-10.451, -10.338, 16.296], [-7.573, -9.393, 16.295], [-18.343, -15.941, 16.31], [-15.417, -15.051, 16.32], [-12.493, -14.083, 16.266], [-9.648, -13.128, 16.253], [-17.419, -18.771, 16.232], [-14.55, -17.821, 16.263], [-11.683, -16.865, 16.289], [-14.388, -13.136, 16.321], [-11.497, -12.193, 16.262], [-8.598, -11.253, 16.261], [-15.227, -10.308, 16.242], [-16.444, -16.894, 16.249], [-13.553, -15.957, 16.254], [-10.66, -15.007, 16.248], [-17.294, -14.06, 16.276], [-12.352, -9.365, 16.271], [-12.652, -18.773, 16.279], [-19.318, -17.839, 16.281], [-14.394, -13.128, 18.406], [-11.507, -12.187, 18.406], [-8.62, -11.247, 18.406], [-15.261, -10.306, 18.406], [-16.416, -16.89, 18.406], [-13.528, -15.949, 18.406], [-10.641, -15.009, 18.406], [-17.282, -14.068, 18.406], [-12.373, -9.366, 18.406], [-12.662, -18.771, 18.406], [-19.303, -17.83, 18.406], [-13.384, -11.247, 18.406], [-10.496, -10.306, 18.406], [-7.609, -9.366, 18.406], [-17.426, -18.771, 18.406], [-15.405, -15.009, 18.406], [-12.518, -14.068, 18.406], [-9.63, -13.128, 18.406], [-16.271, -12.187, 18.406], [-14.539, -17.83, 18.406], [-11.651, -16.89, 18.406], [-18.293, -15.949, 18.406], [-16.271, -12.187, 20.518], [-13.384, -11.247, 20.518], [-10.496, -10.306, 20.518], [-7.609, -9.366, 20.518], [-18.293, -15.949, 20.518], [-15.405, -15.009, 20.518], [-12.518, -14.068, 20.518], [-9.63, -13.128, 20.518], [-17.426, -18.771, 20.518], [-14.539, -17.83, 20.518], [-11.651, -16.89, 20.518], [-14.394, -13.128, 20.518], [-11.507, -12.187, 20.518], [-8.62, -11.247, 20.518], [-15.261, -10.306, 20.518], [-16.416, -16.89, 20.518], [-13.528, -15.949, 20.518], [-10.641, -15.009, 20.518], [-17.282, -14.068, 20.518], [-12.373, -9.366, 20.518], [-12.662, -18.771, 20.518], [-19.303, -17.83, 20.518]]}, "run_times": ["search of a film's placings with PET-MAD (160 atoms): 65 s on 16 vCPUs (Intel Xeon).", "r²SCAN+rVV10 relaxation of a slab, 5 runs (72 to 160 atoms): 39 to 806 s each on 16 vCPUs (AMD EPYC, Intel Xeon).", "r²SCAN+rVV10 levels of a slab (160 atoms): 103 s on 16 vCPUs (AMD EPYC)."]}